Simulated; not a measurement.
{"formula": "Al2MoO6", "space_group": "P4_2/mnm", "property": "point defect", "of": {"defect": "Al vacancy"}, "method": {"name": "HSE06 supercell at one k-point, with the atoms held where r²SCAN left them after a search in PBEsol, and corrected for its size", "program": "VASP 6.6.1, with our DFT code for the band gap and the permittivities, and pydefect 0.10.1 for the correction", "known_error": "This sort of defect wasn't checked systematically, but donors' levels deeper than 0.1 eV were 0.3 eV from measured ones on average, and anion vacancies' 0.5 eV; it binds localised holes less deeply than our study in r²SCAN, by up to 2 eV in the widest gaps."}, "notes": ["At a charge of −1 or above, the vacancy's holes can bond the anions around it in many ways. So further starting structures brought those anions together, or moved one towards the empty site. The most promising new structures, if any, were also relaxed in r²SCAN, and count where it finds them clearly lower. A still lower one isn't ruled out.", "Only the nearest neighbours are listed, so longer bonds may be left out.", "The remaining notes are on the crystal's structure and ground state.", "The gap in r²SCAN is typically 20 to 30% too narrow, by our tests."], "caution": "Some of these results are doubtful; see the notes after them.", "structure": {"cell": {"a": 4.487, "c": 8.572}, "sites": [["Al", "4e", 0, 0, 0.336], ["Mo", "2a", 0, 0, 0], ["O", "4f", 0.305, 0.305, 0], ["O", "8j", 0.3019, 0.3019, 0.3338]], "relaxed_in": "r²SCAN", "starting_structure": "a calculated one from the Alexandria database"}, "values": {"host_band_gap_eV": 2.21, "stable_charges": [1, -3], "further_charges_may_be_stable": true, "transition_levels": [{"charges": "+1/-3", "above_valence_band_eV": 0.75, "below_conduction_band_eV": 1.46}]}, "ground_state": {"method": "r²SCAN", "program": "our DFT code", "energy_above_hull_meV_per_atom": 60, "magnetic_order": "none"}, "notes_on_the_results": {"notes": ["Charges from +1 to −3 were calculated, in a supercell of 90 atoms whose images lie 9.7 Å apart. There, at one mean-value k-point, away from Γ, VASP relaxed 33 defect structures with PBEsol, and then, with r²SCAN, the best at each charge that the defect held. A relaxation stops, often at its first step in the second functional, once it is predicted to gain under 4 meV more in the first or 8 meV in the second, and that gain is counted. One that runs out of steps may have up to 50 meV left. The size correction (after Kumagai and Oba) uses a static permittivity of 25.", "VASP then ran HSE06 on five of the defect's structures and on the perfect cell, with the atoms held. Those are the states that were stable in r²SCAN or might become so, and the hybrid hasn't tested any other charge. The valence-band top is the perfect cell's highest level, moved by r²SCAN's step from its k-point to the true top, and the gap of 2.2 eV is HSE06's by our DFT code.", "As the Fermi level rises through the gap, the defect's charge goes from +1 to −3. (+1/−3) lies 0.75 eV above the valence-band top and 1.46 eV below the conduction-band bottom. It takes more than one electron at once (negative U), and there the charge 0 lies 0.47 eV higher, −1 lies 0.26 eV higher and −2 lies 0.08 eV higher.", "Counting from the valence-band top, the study from r²SCAN's energies, in the same gap, has (+1/−2) at 0.68 eV; (−2/−3) at 0.73 eV. That study's energy at a charge of −2 isn't plain r²SCAN's, whose self-interaction tends to spread a carrier. The trapped hole's energy is taken from its orbital, as calculated in the same structure without that carrier.", "At a charge of −3, its 6 nearest O (at first 1.87 to 1.92 Å away) move about 0.15 Å outwards. At a charge of +1, one O atom nearby moves 1.6 Å, into the empty site, and then has 2 O at 1.43 to 1.49 Å.", "At a charge of +1, HSE06 leaves a force of 1.7 eV/Å, net of any in the perfect cell, on an atom, so that state might gain up to some tenths of an eV by relaxing. With self-interaction taken out, the study in r²SCAN traps a hole 0.73 eV from the valence-band top, at a charge of −2. Methods can differ by half an eV or more on such a carrier, even on one structure."]}, "run_times": {"this_property": ["Our DFT code, r²SCAN single point (18 atoms, 75 k-points): 9 s on 4 vCPUs (AMD EPYC).", "Our DFT code, HSE06 single point (18 atoms, 108 k-points): 31 s on 16 vCPUs (AMD EPYC).", "Our DFT code, r²SCAN single point with band energies (18 atoms, 128 k-points, bands at 4 k-points): 13 s on 4 vCPUs (Intel Xeon Platinum 8375C).", "Our DFT code, r²SCAN DFPT Γ-point phonons, permittivity and Born charges with their ground state (18 atoms, 128 k-points, further k-points of its own for the field's response): 5 s on one H100 GPU.", "pydefect, finite-size charge corrections, 43 runs: 2 to 5 s each on 4 vCPUs, summing to 1.8 min.", "Its runs, timed or not, include those on the perfect crystal, and the semilocal search for the defect's structures."]}}